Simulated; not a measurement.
{"formula": "RbAu3S2", "space_group": "P-3m1", "property": "lattice thermal conductivity", "of": {"temperature_K": 300}, "method": {"name": "the phonons' Boltzmann equation with three-phonon, four-phonon and isotope scattering, and wave-like tunnelling between branches, on forces from r²SCAN+rVV10", "program": "The DFT code, phono3py 4.13 and FourPhonon 1.3, with our own scripts for the force constants", "known_error": "In our test of r²SCAN near 300 K on 7 crystals with such strongly damped phonons, it was typically a factor of 1.4 from the measured value, and mostly too low."}, "notes": ["The crystal is taken as perfectly ordered, and any mixing of its elements on one kind of site, as in a solid solution, would usually lower the conductivity, and greatly if their masses differ widely.", "The conductivity is a mean over directions, for the perfect lattice as it is at 0 K, whether or not that survives to this temperature.", "The force constants were fitted to the forces in 124 randomly displaced supercells, with Born charges found by perturbation theory with r²SCAN.", "The strongest bonds set the cubic forces' share, which says little of a loosely held atom.", "The carriers' medians are weighted by the heat that each mode carries, and that of the free path needn't be the product of the other two. These medians follow whichever modes still carry the heat, so more scattering can raise them.", "Branches are counted from the lowest at each wavevector.", "The phonons' mesh has 1,815 wavevectors, and a listed mode's share of the heat is that of all its equivalent wavevectors together. The modes nearest Γ also stand for the longer waves that the mesh misses, so their shares, and those of the lowest frequencies, depend on the mesh. The four-phonon rates are sampled at random, so the lifetime and share of a mode that is scattered mostly that way can be far off.", "Tunnelling between branches is in the conductivity, and is left out of the shares of the heat and of the medians.", "Wavevectors q are in the reciprocal axes of the conventional cell.", "The values leave out spin–orbit coupling.", "The remaining notes are on the crystal's structure and ground state.", "The gap in r²SCAN+rVV10 is typically 20 to 30% too narrow, by our tests.", "With spin–orbit coupling a gap in r²SCAN+rVV10 is usually too narrow, so it needn't be nearer the real one than the gap without."], "caution": "Some of these results are doubtful; see the notes after them.", "values": {"conductivity_W_per_m_K": 0.45, "conductivity_by_axis_W_per_m_K": {"a": 0.48, "b": 0.48, "c": 0.38}, "isotopically_pure_conductivity_W_per_m_K": 0.45, "conductivity_in_100_nm_grains_W_per_m_K": 0.41, "conductivity_by_axis_within_one_100_nm_grain_W_per_m_K": {"a": 0.45, "b": 0.45, "c": 0.32}, "frequency_below_which_heat_is_carried_in_100_nm_grains_cm-1": {"50%": 24, "90%": 69}, "percent_of_heat_by_the_lowest_three_branches_in_100_nm_grains": 79, "lattice_thermal_diffusivity_mm2_per_s": 0.3, "isochoric_heat_capacity_MJ_per_m3_K": 1.48, "heat_carriers": {"median_free_path_nm": 6.5, "median_speed_km_per_s": 0.95, "median_lifetime_ps": 6.1, "percent_of_heat_capacity_that_carries_half_the_heat": 2.3}, "frequency_below_which_heat_is_carried_cm-1": {"50%": 22, "90%": 69}, "percent_of_heat_by_frequency_cm-1": {"0 to 10": 11, "10 to 20": 31, "20 to 30": 30, "30 to 40": 9, "40 to 50": 3, "50 to 60": 2, "60 to 70": 6, "70 to 80": 4, "over 80": 5}, "percent_of_heat_by_branch": {"1": 22, "2": 28, "3": 31, "4": 2, "5": 1, "6": 1, "7 to 18": 16}, "modes_that_carry_the_most_heat": [{"branch": 3, "at": "q = (1/11, 0, 1/15)", "equivalent_wavevectors": 6, "frequency_cm-1": 14, "speed_km_per_s": 1.9, "lifetime_ps": 24, "percent_of_heat": 3.0}, {"branch": 3, "at": "q = (0, 0, 1/15)", "equivalent_wavevectors": 2, "frequency_cm-1": 8, "speed_km_per_s": 1.7, "lifetime_ps": 73, "percent_of_heat": 2.6}, {"branch": 3, "at": "q = (1/11, 0, 0)", "equivalent_wavevectors": 6, "frequency_cm-1": 12, "speed_km_per_s": 2.0, "lifetime_ps": 13, "percent_of_heat": 2.4}, {"branch": 3, "at": "q = (0, 1/11, 1/15)", "equivalent_wavevectors": 6, "frequency_cm-1": 15, "speed_km_per_s": 2.0, "lifetime_ps": 14, "percent_of_heat": 2.0}, {"branch": 3, "at": "q = (1/11, 0, 2/15)", "equivalent_wavevectors": 6, "frequency_cm-1": 20, "speed_km_per_s": 1.6, "lifetime_ps": 17, "percent_of_heat": 1.3}, {"branch": 2, "at": "q = (0, 1/11, 1/15)", "equivalent_wavevectors": 6, "frequency_cm-1": 6, "speed_km_per_s": 0.87, "lifetime_ps": 44, "percent_of_heat": 1.2}, {"branch": 3, "at": "q = (0, 0, 2/15)", "equivalent_wavevectors": 2, "frequency_cm-1": 15, "speed_km_per_s": 1.6, "lifetime_ps": 47, "percent_of_heat": 1.2}, {"branch": 2, "at": "q = (1/11, 0, 0)", "equivalent_wavevectors": 6, "frequency_cm-1": 7, "speed_km_per_s": 1.2, "lifetime_ps": 17, "percent_of_heat": 1.1}], "heat_capacity_weighted_anharmonic_linewidth_percent_of_frequency": 5.2, "that_linewidth_without_four_phonon_scattering_percent": 3.1, "cubic_forces_at_classical_thermal_displacements_percent_of_harmonic": 24, "four_phonon_percent_of_heat_carrying_phonons_scattering": 25, "tunnelling_percent_of_conductivity": 18}, "structure": {"cell": {"a": 6.069, "c": 4.962}, "sites": [["Rb", "1a", 0, 0, 0], ["Au", "3f", 0.5, 0, 0.5], ["S", "2d", "1/3", "2/3", 0.1882]], "relaxed_in": "r²SCAN+rVV10", "starting_structure": "a calculated one, made by putting other elements into a structure from the Materials Project or the Crystallography Open Database and relaxing it with the learned potential PET-OMat"}, "ground_state": {"method": "r²SCAN+rVV10", "program": "dft", "energy_above_hull_meV_per_atom": 0, "magnetic_order": "none"}, "notes_on_the_results": {"notes": ["The conductivity would be 33% higher without four-phonon scattering, and 2% lower in the relaxation-time approximation.", "Our own correction for the longest sound waves, which phono3py's mesh samples poorly, gives 6% of the conductivity.", "The grains' walls are taken to scatter every phonon. The conductivity in grains includes 0.08 W/(m K) of tunnelling, which was calculated again with the walls' scattering added to the modes' widths. The values by axis within one grain include tunnelling.", "Tunnelling isn't calculated again for the mean values without four-phonon scattering and with one isotope of each element, but is held at 0.08 W/(m K).", "By the fitted force constants, the lowest optical mode at Γ is 45 cm⁻¹, moving the atoms mostly perpendicular to c, with 100% of its kinetic energy on Au; and the lowest mode of the waves that double the cell, at M, is 22 cm⁻¹, moving the atoms mostly perpendicular to c, with 88% of its kinetic energy on Au and 12% on S. Under 40 cm⁻¹ the fit can be off by tens of cm⁻¹, and can hide a weak instability. A mode can be low because its atoms are heavy, so these shares needn't show which atom is held most loosely.", "At 300 K its phonons are strongly damped. Heat then also shifts their frequencies, which is left out, and can change the value by a third or more.", "A separate calculation of its harmonic spectrum, by frozen waves, found no imaginary mode at its own wavevectors."]}, "run_times": {"this_property": ["Drawing of randomly displaced supercells: 2 s on 4 vCPUs (Intel Xeon).", "r²SCAN+rVV10 single point, 84 runs: from 5 s to 24 s (both of those: 30 atoms, 12 k-points) on 16 vCPUs, summing to 16 min.", "r²SCAN+rVV10 single point, 44 runs: from 10 s (18 atoms, 12 k-points) to 26 s (24 atoms, 12 k-points) on 4 vCPUs, summing to 13 min.", "r²SCAN DFPT permittivity and Born charges with their ground state (6 atoms, 150 k-points, 576-point k-mesh for the density and further k-points of its own for the field's response): 34 s on 16 vCPUs (AMD EPYC).", "phono3py and FourPhonon, phonon Boltzmann transport with three-phonon scattering and randomly sampled four-phonon processes, after a fit of force constants to given forces (6 atoms, 1,815 three-phonon q-points): 3.9 min on 16 vCPUs (AMD EPYC).", "Together these used 6.3 vCPU-hours."]}}